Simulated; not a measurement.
{"formula": "BaTiO3", "space_group": "C222_1", "property": "point defect", "of": {"defect": "C on O's site", "site": ["O", "8c", 0.0004, 0.1644, 0.9196]}, "method": {"name": "r²SCAN supercell at one k-point, searched from several starting structures in PBEsol, relaxed in VASP, given its energies by single points in our DFT code, corrected for its size, and set against HSE06's band edges", "program": "VASP 6.6.1 for the supercells' structures, with our DFT code for their energies, our DFT code for the band edges and the permittivity, and pydefect 0.10.1 for the correction", "known_error": "Twenty-four acceptors' levels were 0.26 eV from measured ones on average, and mostly too deep; formation energies were 0.5 eV off for Schottky and Frenkel pairs, nearly all in halides, and a like calculation of neutral oxygen vacancies was 0.8 eV off. All those tests but the oxygen vacancies' had VASP's energies for the supercells, and not our DFT code's. The cells weren't relaxed again in our DFT code, which would usually change the energies only slightly. A capture's relaxation and emission peak are more sensitive to that."}, "notes": ["Its structure at a charge of 0 isn't described here, and may differ by bonds that are broken or made. No charge more positive than +4 was calculated, though it may reach one, so a level may be missing, and the formation energy too high. Only the nearest neighbours are listed, so longer bonds may be left out. In such a compound of Ti, HSE06's gap may be too wide as well as too narrow, and the levels' depths err with it. The edges' error also passes into the formation energies of charged states, and of those with a shallow or localised carrier.", "The remaining notes are on the crystal's structure and ground state.", "The crystal lies 6 meV per atom above another structure of this formula, a measured one (COD 9016624) in space group R3m.", "A real form can lie above another if it is made at high pressure or temperature. DFT can also misrank two forms, as r²SCAN puts rutile above anatase, and hcp Co above bcc.", "The gap in r²SCAN is typically 20 to 30% too narrow, by our tests."], "caution": "Some of these results are doubtful; see the notes after them.", "values": {"host_band_gap_eV": 3.6, "stable_charges": null, "transition_levels": [{"charges": "+4/+2", "above_valence_band_eV": 2.45, "below_conduction_band_eV": 1.15}, {"charges": "+2/+1", "above_valence_band_eV": 2.52, "below_conduction_band_eV": 1.08}, {"charges": "+1/0", "above_valence_band_eV": null, "below_conduction_band_eV": null}, {"charges": "0/-2", "above_valence_band_eV": null, "below_conduction_band_eV": null}], "formation_energy_with_fermi_level_at_valence_band_top_eV": {"+4": -6.55, "+3": -3.82, "+2": null, "+1": null, "0": null, "-1": 6.46, "-2": 8.89}, "formation_energy_with_fermi_level_in_mid_gap_eV": null, "growth_for_these_energies": {"favours_the_defect": "most", "chemical_potentials_from_elements_at_0_K_eV": {"C": 0.0, "O": -4.53}, "in_equilibrium_with": ["elemental C", "solid Ba₄Ti₃O₁₀ from the Materials Project", "solid TiC from the Materials Project"]}, "unpaired_electrons": {"+4": 0, "+2": null, "+1": null, "0": 0, "-2": 0}}, "structure": {"cell": {"a": 5.764, "b": 9.914, "c": 13.987}, "sites": [["Ba", "4b", 0, 0.0009, 0.25], ["Ba", "8c", 0.0146, 0.3343, 0.0966], ["Ti", "4a", 0.0271, 0, 0], ["Ti", "8c", 0.0237, 0.3314, 0.8461], ["O", "4b", 0, 0.5208, 0.25], ["O", "8c", 0.0004, 0.1644, 0.9196], ["O", "8c", 0.2244, 0.2557, 0.7532], ["O", "8c", 0.2473, 0.0822, 0.0806], ["O", "8c", 0.2489, 0.0844, 0.4191]], "relaxed_in": "r²SCAN", "starting_structure": "a calculated one from the Materials Project"}, "ground_state": {"method": "r²SCAN", "program": "our DFT code", "energy_above_hull_meV_per_atom": 6, "magnetic_order": "none"}, "notes_on_the_results": {"notes": ["Charges from +4 to −2 were calculated, in a supercell of 90 atoms whose images lie 9.9 Å apart. There, at one mean-value k-point, away from Γ, VASP relaxed 24 defect structures with PBEsol, and then, with r²SCAN, the best at each charge that the defect held. A relaxation stops, often at its first step in the second functional, once it is predicted to gain under 4 meV more in the first or 8 meV in the second, and that gain is counted. One that runs out of steps may have up to 50 meV left. The size correction (after Kumagai and Oba) uses a static permittivity taken as 29 to over 200 by axis. In our DFT code's perturbation theory with r²SCAN a polar vibration is too near zero in frequency to fix the permittivity, and that vibration is taken as real and very soft. Of three sites it is on the one that is lowest at a charge of −2, by 0.00 and 0.31 eV in PBEsol. Its other charges were started only there, and on another site its levels may differ. Of the five sites that O has, only three were calculated.", "Aligned by the mean electrostatic potential, HSE06's valence-band top lies 0.72 eV below r²SCAN's, and its conduction-band bottom 0.42 eV above r²SCAN's, whose gap is 2.47 eV with the supercell's settings. Unless it is said below, a deep level stays put while those edges move, so its depth changes by that edge's shift.", "The formation energies and levels are from single points in our DFT code with r²SCAN, at the same k-point, on the structures that VASP relaxed: the perfect cell's and the defect's at charges of +4, +3, +2, +1, 0, −1 and −2. The elements' energies are our DFT code's too, as the chemical potentials are. The structures, the spins, the orbitals that decide which states count and the relaxation that follows a capture are VASP's. So are r²SCAN's own gap and band edges above, and the energy by which the perfect crystal traps a carrier, which therefore compares only roughly with the energies here.", "The level (+4/+2) takes more than one electron at once (negative U), and there the charge +3 lies 0.27 eV higher.", "At a charge of −2, it has 2 Ti at 1.88 Å and 2 Ba at 2.89 to 2.91 Å, where O had 2 Ti at 1.95 to 1.99 Å and 2 Ba at 2.81 to 2.88 Å. At a charge of +1, with one unpaired electron and 44% of the atoms' spin on one C, it has 1 O at 1.36 Å, 2 Ti at 2.06 to 2.11 Å and 1 Ba at 2.89 Å, where O had 2 Ti at 1.95 to 1.99 Å and 2 Ba at 2.81 to 2.88 Å (of which 1 Ba is now 3.02 Å away), and lies 0.3 Å off the site, and one O atom has moved 1.2 Å towards the defect's site. At a charge of +2, it has 1 O at 1.28 Å, 1 Ti at 2.10 Å and 2 Ba at 2.98 to 3.01 Å, where O had 2 Ti at 1.95 to 1.99 Å and 2 Ba at 2.81 to 2.88 Å (of which 1 Ti is now 2.21 Å away), and one O atom has moved 1.5 Å towards the defect's site. At a charge of +4, it has 2 O at 1.31 Å, where O had 2 Ti at 1.95 to 1.99 Å and 2 Ba at 2.81 to 2.88 Å (of which 2 Ba are now 3.66 Å away and 2 Ti are now 2.22 to 2.63 Å away), and lies 0.9 Å off the site, and one O atom has moved 1.1 Å towards the defect's site.", "The closed shell at a charge of 0 came out unstable beside a stable open one, from whose structure it wasn't started. So a lower form or spin of it may have been missed, and its energy and levels aren't settled. That charge may be the lowest in mid-gap, so the energy there isn't settled.", "These numbers aren't settled, and are only for information. With the Fermi level at the valence-band top, the formation energy came out at 3.74 eV at a charge of 0.", "O₂ is taken as no richer than at 1000 K and 1 bar, and all else is at 0 K. With the Fermi level near enough to the valence-band top its energy is below zero, so it would form until it had pushed the Fermi level back.", "With two or more holes, this defect may have a lower structure than the search found, since the atoms around it can then bond or move in more ways than were tried. So the values that this is likeliest to change aren't given, and the others are for the structures that were found."]}, "run_times": {"this_property": ["Our DFT code, r²SCAN single point (30 atoms, 24 k-points): 22 s on 4 vCPUs (AMD EPYC).", "Our DFT code, HSE06 single point (30 atoms, 32 k-points): 3.1 min on 16 vCPUs (AMD EPYC).", "Our DFT code, r²SCAN single point with band energies (30 atoms, 75 k-points, bands at 4 k-points): 14 s on 16 vCPUs (AMD EPYC).", "Our DFT code, r²SCAN DFPT Γ-point phonons, permittivity and Born charges with their ground state (30 atoms, 48 k-points, further k-points of its own for the field's response): 2.5 min on 16 vCPUs (AMD EPYC).", "Our DFT code, r²SCAN DFPT Γ-point phonons with their ground state (30 atoms, 192 k-points): 8.7 min on 16 vCPUs (AMD EPYC).", "pydefect, finite-size charge corrections, 29 runs: 2 to 5 s each on 4 vCPUs, summing to 97 s.", "Our DFT code, r²SCAN single point, 8 runs (90 atoms, 1 k-point): from 46 s to 2.9 min (charged cell) on 4 vCPUs (Intel Xeon), summing to 13 min.", "Its runs, timed or not, include those on the perfect crystal, and any on an element, but not those behind its hull of competing phases."]}}